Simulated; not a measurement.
{"material": "amorphous Pr₀.₈Al₀.₂O₁.₅ on 4H-SiC", "family": "amorphous insulators on GaN and silicon carbide", "design": {"channel": "4H-SiC", "host": "Pr", "guest": "Al", "share": 0.2, "nitrogen": 0}, "what": "one periodic stack of amorphous Pr₀.₈Al₀.₂O₁.₅ and 4H-SiC(0001), with two interfaces", "formula": "Al7Pr29C120H24O66Si120", "method": "Quenched from the melt with the learned potential PET-MAD, and partly relaxed in r²SCAN (our DFT code) with the channel's inner planes held. The barriers use this stack's line-up, HSE06 edges for the channel, and dielectric-dependent PBE0 edges for the vibrating glass. The channel is two mirrored halves, whose backs are capped with hydrogen and face each other across a gap.", "check_against_measurements": {"summary": "Barriers for holes were compared with 18 photoemission values from three groups, mostly of simple oxides on GaN. A change of insulator within one group's values was 0.63 eV off, against 1.03 eV for predicting no change, but among the metal oxides alone it was hardly better than predicting no change. Barriers for electrons failed the same check (1.6 eV off, no better than no change), and oxynitrides, the interface's own dipole and the other properties are unchecked.", "properties": {"barrier for holes": {"bar": "missed, with an error in a change of 0.63 eV, where 0.5 was allowed and predicting no change gives 1.03", "least_change_taken_as_resolved": "0.65 eV"}}, "failed": {"barrier for electrons": "an error in a change of 1.63 eV, against a bar of 0.50 and 1.60 for predicting no change"}}, "known_limit": "Against 12 measured cases on GaN and SiC, ten of this method's conduction edges were within about 0.8 eV, as often high as low. MgO's was about 3 eV too low, and that of an oxide of Al and Ti 1.5 eV too high. So a change in the barrier for electrons between insulators was no better than predicting none. Where our DFT code holds a lanthanide's 4f shell in the core, it uses pslibrary's PAW files with an added f projector. That projector was set by agreement with VASP, so a repeat in VASP isn't wholly independent.", "caveats": ["The learned potential treated Pr as La. DFT has Pr with its 4f shell in the core, so the edges leave out any 4f levels.", "By our own rule, a cell is partly crystallised if its cations' strongest Bragg peak is over half a perfect crystal's. Glassy ones have 0.15 to 0.4 of it, and some lie between.", "The hybrid's gaps of these glasses can miss those of real films by about 2 eV either way. Silica's is 9.9 eV against a measured 8.9 (Afanas'ev and Stesmans, 2000), and MgO's barriers on GaN are 2.3 eV for holes and 0.1 for electrons, against a measured 1.2 and 2.8 (Supardan and colleagues, 2019)."], "quench_ps": 13.8, "partly_crystallised": false, "strongest_bragg_peak_of_the_cations": 0.407, "barriers_ev": {"electrons": 0.91, "holes": 1.202}, "r2scan_gap_at_one_k_point_ev": 1.909, "largest_force_left_ev_angstrom": 0.226, "structure_from_learned_potential": {"lattice_angstrom": [[9.228, 5.328, 0.0], [-9.228, 5.328, 0.0], [0.0, 0.0, 46.27]], "sites_fractional": [["Si", 0.001, 0.5017, 0.5941], ["Si", 0.1665, 0.8355, 0.5918], ["Si", 0.9978, 0.9984, 0.591], ["Si", 0.1604, 0.3267, 0.593], ["Si", 0.3324, 0.668, 0.5929], ["Si", 0.3277, 0.1619, 0.5883], ["Si", 0.494, 0.4932, 0.5925], ["Si", 0.6662, 0.8337, 0.5938], ["Si", 0.4951, 0.003, 0.5923], ["Si", 0.6658, 0.3342, 0.5914], ["Si", 0.8333, 0.6665, 0.594], ["Si", 0.8322, 0.168, 0.5947], ["C", 0.1659, 0.6675, 0.579], ["C", 0.3306, 0.9981, 0.5766], ["C", 0.1628, 0.165, 0.5774], ["C", 0.3298, 0.4974, 0.5797], ["C", 0.5002, 0.8358, 0.5795], ["C", 0.4977, 0.3317, 0.5775], ["C", 0.6632, 0.6638, 0.5803], ["C", 0.8304, 0.0005, 0.5793], ["C", 0.6658, 0.1669, 0.5793], ["C", 0.8335, 0.5007, 0.5794], ["C", 0.9972, 0.8311, 0.5785], ["C", 0.9976, 0.3332, 0.5795], ["Si", 0.1663, 0.6665, 0.5382], ["Si", 0.333, 0.9991, 0.5369], ["Si", 0.1652, 0.1662, 0.5371], ["Si", 0.3325, 0.4995, 0.5384], ["Si", 0.5003, 0.8339, 0.5384], ["Si", 0.5001, 0.3336, 0.5372], ["Si", 0.666, 0.6662, 0.5386], ["Si", 0.8331, 0.0003, 0.5383], ["Si", 0.667, 0.1666, 0.5382], ["Si", 0.8339, 0.5004, 0.5383], ["Si", 0.9993, 0.8329, 0.5379], ["Si", 0.9993, 0.3333, 0.5386], ["C", 0.1667, 0.5, 0.5244], ["C", 0.3333, 0.8333, 0.5244], ["C", 0.1667, 1.0, 0.5244], ["C", 0.3333, 0.3333, 0.5244], ["C", 0.5, 0.6667, 0.5244], ["C", 0.5, 0.1667, 0.5244], ["C", 0.6667, 0.5, 0.5244], ["C", 0.8333, 0.8333, 0.5244], ["C", 0.6667, 1.0, 0.5244], ["C", 0.8333, 0.3333, 0.5244], ["C", 0.0, 0.6667, 0.5244], ["C", 0.0, 0.1667, 0.5244], ["Si", 0.1667, 0.5, 0.4834], ["Si", 0.3333, 0.8333, 0.4834], ["Si", 0.1667, 1.0, 0.4834], ["Si", 0.3333, 0.3333, 0.4834], ["Si", 0.5, 0.6667, 0.4834], ["Si", 0.5, 0.1667, 0.4834], ["Si", 0.6667, 0.5, 0.4834], ["Si", 0.8333, 0.8333, 0.4834], ["Si", 0.6667, 1.0, 0.4834], ["Si", 0.8333, 0.3333, 0.4834], ["Si", 0.0, 0.6667, 0.4834], ["Si", 0.0, 0.1667, 0.4834], ["C", 0.1667, 0.6667, 0.4698], ["C", 0.3333, 0.0, 0.4698], ["C", 0.1667, 0.1667, 0.4698], ["C", 0.3333, 0.5, 0.4698], ["C", 0.5, 0.8333, 0.4698], ["C", 0.5, 0.3333, 0.4698], ["C", 0.6667, 0.6667, 0.4698], ["C", 0.8333, 0.0, 0.4698], ["C", 0.6667, 0.1667, 0.4698], ["C", 0.8333, 0.5, 0.4698], ["C", 0.0, 0.8333, 0.4698], ["C", 0.0, 0.3333, 0.4698], ["Si", 0.1667, 0.6667, 0.429], ["Si", 0.3333, 0.0, 0.429], ["Si", 0.1667, 0.1667, 0.429], ["Si", 0.3333, 0.5, 0.429], ["Si", 0.5, 0.8333, 0.429], ["Si", 0.5, 0.3333, 0.429], ["Si", 0.6667, 0.6667, 0.429], ["Si", 0.8333, 0.0, 0.429], ["Si", 0.6667, 0.1667, 0.429], ["Si", 0.8333, 0.5, 0.429], ["Si", 0.0, 0.8333, 0.429], ["Si", 0.0, 0.3333, 0.429], ["C", 1.0, 0.5, 0.4155], ["C", 0.1667, 0.8333, 0.4155], ["C", 0.0, 0.0, 0.4155], ["C", 0.1667, 0.3333, 0.4155], ["C", 0.3333, 0.6667, 0.4155], ["C", 0.3333, 0.1667, 0.4155], ["C", 0.5, 0.5, 0.4155], ["C", 0.6667, 0.8333, 0.4155], ["C", 0.5, 1.0, 0.4155], ["C", 0.6667, 0.3333, 0.4155], ["C", 0.8333, 0.6667, 0.4155], ["C", 0.8333, 0.1667, 0.4155], ["Si", 1.0, 0.5, 0.3746], ["Si", 0.1667, 0.8333, 0.3746], ["Si", 0.0, 0.0, 0.3746], ["Si", 0.1667, 0.3333, 0.3746], ["Si", 0.3333, 0.6667, 0.3746], ["Si", 0.3333, 0.1667, 0.3746], ["Si", 0.5, 0.5, 0.3746], ["Si", 0.6667, 0.8333, 0.3746], ["Si", 0.5, 1.0, 0.3746], ["Si", 0.6667, 0.3333, 0.3746], ["Si", 0.8333, 0.6667, 0.3746], ["Si", 0.8333, 0.1667, 0.3746], ["C", 0.1667, 0.6667, 0.361], ["C", 0.3333, 0.0, 0.361], ["C", 0.1667, 0.1667, 0.361], ["C", 0.3333, 0.5, 0.361], ["C", 0.5, 0.8333, 0.361], ["C", 0.5, 0.3333, 0.361], ["C", 0.6667, 0.6667, 0.361], ["C", 0.8333, 0.0, 0.361], ["C", 0.6667, 0.1667, 0.361], ["C", 0.8333, 0.5, 0.361], ["C", 0.0, 0.8333, 0.361], ["C", 0.0, 0.3333, 0.361], ["H", 0.1667, 0.6667, 0.3378], ["H", 0.3333, 0.0, 0.3378], ["H", 0.1667, 0.1667, 0.3378], ["H", 0.3333, 0.5, 0.3378], ["H", 0.5, 0.8333, 0.3378], ["H", 0.5, 0.3333, 0.3378], ["H", 0.6667, 0.6667, 0.3378], ["H", 0.8333, 0.0, 0.3378], ["H", 0.6667, 0.1667, 0.3378], ["H", 0.8333, 0.5, 0.3378], ["H", 0.0, 0.8333, 0.3378], ["H", 0.0, 0.3333, 0.3378], ["Si", 0.0017, 0.5049, 0.0014], ["Si", 0.1641, 0.8341, 0.0013], ["Si", 0.0033, 0.0025, 0.9986], ["Si", 0.1745, 0.3359, 0.9997], ["Si", 0.333, 0.6673, 0.9993], ["Si", 0.3341, 0.1678, 0.0018], ["Si", 0.504, 0.5076, 0.9984], ["Si", 0.6694, 0.8416, 0.9998], ["Si", 0.5016, 0.0044, 0.9992], ["Si", 0.6677, 0.3365, 0.0002], ["Si", 0.8364, 0.6711, 0.0002], ["Si", 0.8402, 0.1745, 0.9981], ["C", 0.1682, 0.6694, 0.0143], ["C", 0.334, 0.0009, 0.0139], ["C", 0.1673, 0.1672, 0.0139], ["C", 0.3378, 0.5037, 0.0135], ["C", 0.4996, 0.8363, 0.0132], ["C", 0.502, 0.3382, 0.013], ["C", 0.6701, 0.6719, 0.0129], ["C", 0.8385, 0.007, 0.0128], ["C", 0.6698, 0.1704, 0.0129], ["C", 0.8332, 0.5031, 0.0141], ["C", 0.9991, 0.8359, 0.0142], ["C", 0.0061, 0.3387, 0.0132], ["Si", 0.1672, 0.6669, 0.0547], ["Si", 0.3336, 0.0002, 0.0546], ["Si", 0.1665, 0.1664, 0.0545], ["Si", 0.3343, 0.5008, 0.0541], ["Si", 0.4997, 0.8338, 0.054], ["Si", 0.4998, 0.334, 0.0543], ["Si", 0.6671, 0.6675, 0.054], ["Si", 0.8345, 0.0016, 0.0538], ["Si", 0.6674, 0.167, 0.0539], ["Si", 0.8331, 0.5006, 0.0547], ["Si", 0.9992, 0.8337, 0.0547], ["Si", 0.0011, 0.3339, 0.0541], ["C", 0.1667, 0.5, 0.0679], ["C", 0.3333, 0.8333, 0.0679], ["C", 0.1667, 1.0, 0.0679], ["C", 0.3333, 0.3333, 0.0679], ["C", 0.5, 0.6667, 0.0679], ["C", 0.5, 0.1667, 0.0679], ["C", 0.6667, 0.5, 0.0679], ["C", 0.8333, 0.8333, 0.0679], ["C", 0.6667, 1.0, 0.0679], ["C", 0.8333, 0.3333, 0.0679], ["C", 0.0, 0.6667, 0.0679], ["C", 0.0, 0.1667, 0.0679], ["Si", 0.1667, 0.5, 0.1088], ["Si", 0.3333, 0.8333, 0.1088], ["Si", 0.1667, 1.0, 0.1088], ["Si", 0.3333, 0.3333, 0.1088], ["Si", 0.5, 0.6667, 0.1088], ["Si", 0.5, 0.1667, 0.1088], ["Si", 0.6667, 0.5, 0.1088], ["Si", 0.8333, 0.8333, 0.1088], ["Si", 0.6667, 1.0, 0.1088], ["Si", 0.8333, 0.3333, 0.1088], ["Si", 0.0, 0.6667, 0.1088], ["Si", 0.0, 0.1667, 0.1088], ["C", 0.1667, 0.6667, 0.1225], ["C", 0.3333, 0.0, 0.1225], ["C", 0.1667, 0.1667, 0.1225], ["C", 0.3333, 0.5, 0.1225], ["C", 0.5, 0.8333, 0.1225], ["C", 0.5, 0.3333, 0.1225], ["C", 0.6667, 0.6667, 0.1225], ["C", 0.8333, 0.0, 0.1225], ["C", 0.6667, 0.1667, 0.1225], ["C", 0.8333, 0.5, 0.1225], ["C", 0.0, 0.8333, 0.1225], ["C", 0.0, 0.3333, 0.1225], ["Si", 0.1667, 0.6667, 0.1633], ["Si", 0.3333, 0.0, 0.1633], ["Si", 0.1667, 0.1667, 0.1633], ["Si", 0.3333, 0.5, 0.1633], ["Si", 0.5, 0.8333, 0.1633], ["Si", 0.5, 0.3333, 0.1633], ["Si", 0.6667, 0.6667, 0.1633], ["Si", 0.8333, 0.0, 0.1633], ["Si", 0.6667, 0.1667, 0.1633], ["Si", 0.8333, 0.5, 0.1633], ["Si", 0.0, 0.8333, 0.1633], ["Si", 0.0, 0.3333, 0.1633], ["C", 1.0, 0.5, 0.1767], ["C", 0.1667, 0.8333, 0.1767], ["C", 0.0, 0.0, 0.1767], ["C", 0.1667, 0.3333, 0.1767], ["C", 0.3333, 0.6667, 0.1767], ["C", 0.3333, 0.1667, 0.1767], ["C", 0.5, 0.5, 0.1767], ["C", 0.6667, 0.8333, 0.1767], ["C", 0.5, 1.0, 0.1767], ["C", 0.6667, 0.3333, 0.1767], ["C", 0.8333, 0.6667, 0.1767], ["C", 0.8333, 0.1667, 0.1767], ["Si", 1.0, 0.5, 0.2177], ["Si", 0.1667, 0.8333, 0.2177], ["Si", 0.0, 0.0, 0.2177], ["Si", 0.1667, 0.3333, 0.2177], ["Si", 0.3333, 0.6667, 0.2177], ["Si", 0.3333, 0.1667, 0.2177], ["Si", 0.5, 0.5, 0.2177], ["Si", 0.6667, 0.8333, 0.2177], ["Si", 0.5, 1.0, 0.2177], ["Si", 0.6667, 0.3333, 0.2177], ["Si", 0.8333, 0.6667, 0.2177], ["Si", 0.8333, 0.1667, 0.2177], ["C", 0.1667, 0.6667, 0.2313], ["C", 0.3333, 0.0, 0.2313], ["C", 0.1667, 0.1667, 0.2313], ["C", 0.3333, 0.5, 0.2313], ["C", 0.5, 0.8333, 0.2313], ["C", 0.5, 0.3333, 0.2313], ["C", 0.6667, 0.6667, 0.2313], ["C", 0.8333, 0.0, 0.2313], ["C", 0.6667, 0.1667, 0.2313], ["C", 0.8333, 0.5, 0.2313], ["C", 0.0, 0.8333, 0.2313], ["C", 0.0, 0.3333, 0.2313], ["H", 0.1667, 0.6667, 0.2544], ["H", 0.3333, 0.0, 0.2544], ["H", 0.1667, 0.1667, 0.2544], ["H", 0.3333, 0.5, 0.2544], ["H", 0.5, 0.8333, 0.2544], ["H", 0.5, 0.3333, 0.2544], ["H", 0.6667, 0.6667, 0.2544], ["H", 0.8333, 0.0, 0.2544], ["H", 0.6667, 0.1667, 0.2544], ["H", 0.8333, 0.5, 0.2544], ["H", 0.0, 0.8333, 0.2544], ["H", 0.0, 0.3333, 0.2544], ["Pr", 0.0851, 0.4103, 0.932], ["O", 0.5137, 0.5156, 0.9632], ["O", 0.6385, 0.5225, 0.817], ["O", 0.336, 0.6702, 0.6278], ["Pr", 0.4148, 0.56, 0.7319], ["O", 0.8738, 0.8336, 0.9159], ["O", 0.6701, 0.8518, 0.9654], ["Pr", 0.1817, 0.4803, 0.6609], ["O", 0.6962, 0.2217, 0.8463], ["O", 0.0716, 0.2654, 0.6914], ["Pr", 0.0947, 0.7829, 0.8701], ["O", 0.4746, 0.0113, 0.6271], ["O", 0.5423, 0.7428, 0.8515], ["Pr", 0.3209, 0.9608, 0.7963], ["Pr", 0.5377, 0.9574, 0.858], ["O", 0.6982, 0.4864, 0.6906], ["O", 0.6232, 0.7849, 0.7411], ["Al", 0.1885, 0.7502, 0.7409], ["O", 0.5294, 0.5051, 0.9002], ["O", 0.2099, 0.3042, 0.905], ["O", 0.3541, 0.921, 0.7432], ["Pr", 0.6304, 0.4069, 0.8681], ["O", 0.5167, 0.2199, 0.9036], ["O", 0.3708, 0.3277, 0.846], ["O", 0.9874, 0.5111, 0.966], ["O", 0.7608, 0.5471, 0.7529], ["O", 0.6493, 0.3348, 0.6269], ["O", 0.4357, 0.6281, 0.6833], ["O", 0.4964, 0.0133, 0.9642], ["O", 0.7067, 0.0502, 0.6876], ["Pr", 0.7558, 0.2914, 0.6698], ["O", 0.836, 0.4486, 0.9134], ["O", 0.7061, 0.2734, 0.7253], ["O", 0.2076, 0.5962, 0.7364], ["O", 0.0077, 0.5094, 0.6291], ["Al", 0.3064, 0.0121, 0.6498], ["O", 0.9836, 0.4759, 0.6867], ["O", 0.1898, 0.3296, 0.9651], ["O", 0.8408, 0.6725, 0.629], ["Pr", 0.951, 0.3748, 0.8566], ["Pr", 0.6818, 0.1635, 0.927], ["Pr", 0.8695, 0.7986, 0.7352], ["Pr", 0.4361, 0.3561, 0.7914], ["O", 0.1764, 0.8568, 0.6265], ["Pr", 0.8714, 0.6121, 0.7998], ["O", 0.556, 0.915, 0.9074], ["O", 0.3175, 0.6578, 0.9645], ["O", 0.5048, 0.1878, 0.7833], ["Al", 0.1971, 0.1721, 0.841], ["O", 0.8592, 0.8293, 0.6845], ["O", 0.0724, 0.7761, 0.7183], ["O", 0.6707, 0.835, 0.629], ["Pr", 0.6148, 0.0012, 0.7336], ["O", 0.4209, 0.5731, 0.7842], ["O", 0.2169, 0.6116, 0.9019], ["O", 0.0139, 0.9919, 0.9635], ["O", 0.1504, 0.3059, 0.6279], ["Pr", 0.7142, 0.2063, 0.795], ["O", 0.8521, 0.1936, 0.9634], ["Pr", 0.0043, 0.0743, 0.8976], ["O", 0.6764, 0.3529, 0.9645], ["Pr", 0.6219, 0.7595, 0.8033], ["Pr", 0.0156, 0.1023, 0.7838], ["O", 0.2261, 0.1202, 0.8059], ["O", 0.8628, 0.833, 0.7893], ["O", 0.9012, 0.2191, 0.8989], ["Pr", 0.396, 0.3074, 0.9328], ["Al", 0.6551, 0.4113, 0.7267], ["O", 0.47, 0.3634, 0.7349], ["Pr", 0.3226, 0.8258, 0.9322], ["O", 0.31, 0.8945, 0.8451], ["Al", 0.0075, 0.8445, 0.9436], ["Pr", 0.632, 0.7307, 0.9252], ["Pr", 0.3446, 0.5207, 0.8692], ["Pr", 0.0294, 0.7238, 0.6686], ["O", 0.3287, 0.1589, 0.6237], ["O", 0.1106, 0.0115, 0.8617], ["O", 0.8515, 0.6691, 0.9631], ["Pr", 0.5005, 0.862, 0.6613], ["O", 0.1368, 0.8768, 0.9151], ["O", 0.147, 0.8289, 0.9666], ["O", 0.8303, 0.1681, 0.6299], ["O", 0.0815, 0.0258, 0.743], ["O", 0.3103, 0.888, 0.6768], ["Al", 0.8331, 0.5011, 0.9484], ["Pr", 0.1815, 0.5346, 0.7927], ["O", 0.5593, 0.9523, 0.8038], ["O", 0.4537, 0.1902, 0.6711], ["Pr", 0.2753, 0.0723, 0.7139], ["O", 0.4849, 0.4618, 0.6285], ["O", 0.8281, 0.1272, 0.7594], ["Pr", 0.9618, 0.0651, 0.6611], ["O", 0.893, 0.5732, 0.8513], ["O", 0.1289, 0.7289, 0.7784], ["O", 0.1808, 0.5475, 0.8413], ["Al", 0.4801, 0.2999, 0.6413], ["O", 0.1537, 0.0131, 0.6699], ["Pr", 0.658, 0.6448, 0.6633], ["O", 0.0589, 0.2211, 0.8383], ["O", 0.1511, 0.3363, 0.7645], ["O", 0.9305, 0.4166, 0.8013], ["Pr", 0.9877, 0.3444, 0.7289]]}, "structure_after_r2scan": {"lattice_angstrom": [[9.228, 5.328, 0.0], [-9.228, 5.328, 0.0], [0.0, 0.0, 46.27]], "sites_fractional": [["Si", 0.9981, 0.4999, 0.5944], ["Si", 0.1662, 0.8349, 0.5919], ["Si", 0.997, 0.9968, 0.5842], ["Si", 0.1587, 0.3277, 0.594], ["Si", 0.33, 0.6656, 0.5934], ["Si", 0.3303, 0.1622, 0.5889], ["Si", 0.4926, 0.4904, 0.5928], ["Si", 0.6608, 0.8304, 0.5943], ["Si", 0.493, 0.0004, 0.5926], ["Si", 0.6638, 0.3313, 0.592], ["Si", 0.8286, 0.6638, 0.5942], ["Si", 0.8308, 0.1687, 0.5948], ["C", 0.1638, 0.6663, 0.5793], ["C", 0.3293, 0.9975, 0.5767], ["C", 0.1635, 0.1651, 0.5779], ["C", 0.3284, 0.4956, 0.58], ["C", 0.4977, 0.8336, 0.5796], ["C", 0.4974, 0.3304, 0.5775], ["C", 0.6609, 0.6628, 0.5804], ["C", 0.8295, 0.9988, 0.5801], ["C", 0.6644, 0.1649, 0.5794], ["C", 0.8311, 0.4993, 0.5797], ["C", 0.9954, 0.8288, 0.5784], ["C", 0.9964, 0.3323, 0.5795], ["Si", 0.1664, 0.6664, 0.5386], ["Si", 0.3333, 0.999, 0.5371], ["Si", 0.1665, 0.1672, 0.5368], ["Si", 0.3322, 0.4994, 0.5388], ["Si", 0.4993, 0.833, 0.5386], ["Si", 0.5003, 0.3332, 0.5374], ["Si", 0.6647, 0.6652, 0.5389], ["Si", 0.832, 1.0, 0.5377], ["Si", 0.6668, 0.1667, 0.5385], ["Si", 0.8329, 0.4996, 0.5387], ["Si", 0.9991, 0.8315, 0.5371], ["Si", 0.9992, 0.3339, 0.5388], ["C", 0.1667, 0.5, 0.5244], ["C", 0.3333, 0.8333, 0.5244], ["C", 0.1667, 1.0, 0.5244], ["C", 0.3333, 0.3333, 0.5244], ["C", 0.5, 0.6667, 0.5244], ["C", 0.5, 0.1667, 0.5244], ["C", 0.6667, 0.5, 0.5244], ["C", 0.8333, 0.8333, 0.5244], ["C", 0.6667, 1.0, 0.5244], ["C", 0.8333, 0.3333, 0.5244], ["C", 0.0, 0.6667, 0.5244], ["C", 0.0, 0.1667, 0.5244], ["Si", 0.1667, 0.5, 0.4834], ["Si", 0.3333, 0.8333, 0.4834], ["Si", 0.1667, 1.0, 0.4834], ["Si", 0.3333, 0.3333, 0.4834], ["Si", 0.5, 0.6667, 0.4834], ["Si", 0.5, 0.1667, 0.4834], ["Si", 0.6667, 0.5, 0.4834], ["Si", 0.8333, 0.8333, 0.4834], ["Si", 0.6667, 1.0, 0.4834], ["Si", 0.8333, 0.3333, 0.4834], ["Si", 0.0, 0.6667, 0.4834], ["Si", 0.0, 0.1667, 0.4834], ["C", 0.1667, 0.6667, 0.4698], ["C", 0.3333, 0.0, 0.4698], ["C", 0.1667, 0.1667, 0.4698], ["C", 0.3333, 0.5, 0.4698], ["C", 0.5, 0.8333, 0.4698], ["C", 0.5, 0.3333, 0.4698], ["C", 0.6667, 0.6667, 0.4698], ["C", 0.8333, 0.0, 0.4698], ["C", 0.6667, 0.1667, 0.4698], ["C", 0.8333, 0.5, 0.4698], ["C", 0.0, 0.8333, 0.4698], ["C", 0.0, 0.3333, 0.4698], ["Si", 0.1667, 0.6667, 0.429], ["Si", 0.3333, 0.0, 0.429], ["Si", 0.1667, 0.1667, 0.429], ["Si", 0.3333, 0.5, 0.429], ["Si", 0.5, 0.8333, 0.429], ["Si", 0.5, 0.3333, 0.429], ["Si", 0.6667, 0.6667, 0.429], ["Si", 0.8333, 0.0, 0.429], ["Si", 0.6667, 0.1667, 0.429], ["Si", 0.8333, 0.5, 0.429], ["Si", 0.0, 0.8333, 0.429], ["Si", 0.0, 0.3333, 0.429], ["C", 1.0, 0.5, 0.4155], ["C", 0.1667, 0.8333, 0.4155], ["C", 0.0, 0.0, 0.4155], ["C", 0.1667, 0.3333, 0.4155], ["C", 0.3333, 0.6667, 0.4155], ["C", 0.3333, 0.1667, 0.4155], ["C", 0.5, 0.5, 0.4155], ["C", 0.6667, 0.8333, 0.4155], ["C", 0.5, 1.0, 0.4155], ["C", 0.6667, 0.3333, 0.4155], ["C", 0.8333, 0.6667, 0.4155], ["C", 0.8333, 0.1667, 0.4155], ["Si", 1.0, 0.5, 0.3746], ["Si", 0.1667, 0.8333, 0.3746], ["Si", 0.0, 0.0, 0.3746], ["Si", 0.1667, 0.3333, 0.3746], ["Si", 0.3333, 0.6667, 0.3746], ["Si", 0.3333, 0.1667, 0.3746], ["Si", 0.5, 0.5, 0.3746], ["Si", 0.6667, 0.8333, 0.3746], ["Si", 0.5, 1.0, 0.3746], ["Si", 0.6667, 0.3333, 0.3746], ["Si", 0.8333, 0.6667, 0.3746], ["Si", 0.8333, 0.1667, 0.3746], ["C", 0.1667, 0.6667, 0.361], ["C", 0.3333, 0.0, 0.361], ["C", 0.1667, 0.1667, 0.361], ["C", 0.3333, 0.5, 0.361], ["C", 0.5, 0.8333, 0.361], ["C", 0.5, 0.3333, 0.361], ["C", 0.6667, 0.6667, 0.361], ["C", 0.8333, 0.0, 0.361], ["C", 0.6667, 0.1667, 0.361], ["C", 0.8333, 0.5, 0.361], ["C", 0.0, 0.8333, 0.361], ["C", 0.0, 0.3333, 0.361], ["H", 0.1667, 0.6667, 0.3378], ["H", 0.3333, 0.0, 0.3378], ["H", 0.1667, 0.1667, 0.3378], ["H", 0.3333, 0.5, 0.3378], ["H", 0.5, 0.8333, 0.3378], ["H", 0.5, 0.3333, 0.3378], ["H", 0.6667, 0.6667, 0.3378], ["H", 0.8333, 0.0, 0.3378], ["H", 0.6667, 0.1667, 0.3378], ["H", 0.8333, 0.5, 0.3378], ["H", 0.0, 0.8333, 0.3378], ["H", 0.0, 0.3333, 0.3378], ["Si", 0.004, 0.5037, 0.0011], ["Si", 0.1641, 0.8318, 0.001], ["Si", 0.0032, 0.999, 0.9986], ["Si", 0.1772, 0.3361, 0.9997], ["Si", 0.3337, 0.6661, 0.9992], ["Si", 0.3342, 0.1664, 0.0081], ["Si", 0.5058, 0.5102, 0.9977], ["Si", 0.6706, 0.8407, 0.9995], ["Si", 0.5037, 0.003, 0.9986], ["Si", 0.6709, 0.3347, 0.9995], ["Si", 0.8378, 0.6692, 0.9996], ["Si", 0.8419, 0.1737, 0.998], ["C", 0.1694, 0.6689, 0.0142], ["C", 0.3351, 0.9996, 0.0136], ["C", 0.1672, 0.1656, 0.0142], ["C", 0.3395, 0.5034, 0.0135], ["C", 0.5006, 0.8356, 0.013], ["C", 0.5028, 0.3369, 0.0119], ["C", 0.672, 0.6713, 0.0125], ["C", 0.8398, 0.0059, 0.0126], ["C", 0.6704, 0.1689, 0.0126], ["C", 0.8343, 0.5016, 0.0137], ["C", 0.9999, 0.8337, 0.0141], ["C", 0.0081, 0.3377, 0.0131], ["Si", 0.167, 0.6665, 0.0545], ["Si", 0.3335, 0.9989, 0.0551], ["Si", 0.1654, 0.1659, 0.0552], ["Si", 0.3347, 0.5014, 0.054], ["Si", 0.5001, 0.8337, 0.0537], ["Si", 0.5008, 0.3346, 0.0547], ["Si", 0.6675, 0.6678, 0.0537], ["Si", 0.8346, 0.001, 0.0536], ["Si", 0.668, 0.1666, 0.0537], ["Si", 0.8336, 0.5002, 0.0544], ["Si", 0.9986, 0.8326, 0.0545], ["Si", 0.0017, 0.3342, 0.0539], ["C", 0.1667, 0.5, 0.0679], ["C", 0.3333, 0.8333, 0.0679], ["C", 0.1667, 1.0, 0.0679], ["C", 0.3333, 0.3333, 0.0679], ["C", 0.5, 0.6667, 0.0679], ["C", 0.5, 0.1667, 0.0679], ["C", 0.6667, 0.5, 0.0679], ["C", 0.8333, 0.8333, 0.0679], ["C", 0.6667, 1.0, 0.0679], ["C", 0.8333, 0.3333, 0.0679], ["C", 0.0, 0.6667, 0.0679], ["C", 0.0, 0.1667, 0.0679], ["Si", 0.1667, 0.5, 0.1088], ["Si", 0.3333, 0.8333, 0.1088], ["Si", 0.1667, 1.0, 0.1088], ["Si", 0.3333, 0.3333, 0.1088], ["Si", 0.5, 0.6667, 0.1088], ["Si", 0.5, 0.1667, 0.1088], ["Si", 0.6667, 0.5, 0.1088], ["Si", 0.8333, 0.8333, 0.1088], ["Si", 0.6667, 1.0, 0.1088], ["Si", 0.8333, 0.3333, 0.1088], ["Si", 0.0, 0.6667, 0.1088], ["Si", 0.0, 0.1667, 0.1088], ["C", 0.1667, 0.6667, 0.1225], ["C", 0.3333, 0.0, 0.1225], ["C", 0.1667, 0.1667, 0.1225], ["C", 0.3333, 0.5, 0.1225], ["C", 0.5, 0.8333, 0.1225], ["C", 0.5, 0.3333, 0.1225], ["C", 0.6667, 0.6667, 0.1225], ["C", 0.8333, 0.0, 0.1225], ["C", 0.6667, 0.1667, 0.1225], ["C", 0.8333, 0.5, 0.1225], ["C", 0.0, 0.8333, 0.1225], ["C", 0.0, 0.3333, 0.1225], ["Si", 0.1667, 0.6667, 0.1633], ["Si", 0.3333, 0.0, 0.1633], ["Si", 0.1667, 0.1667, 0.1633], ["Si", 0.3333, 0.5, 0.1633], ["Si", 0.5, 0.8333, 0.1633], ["Si", 0.5, 0.3333, 0.1633], ["Si", 0.6667, 0.6667, 0.1633], ["Si", 0.8333, 0.0, 0.1633], ["Si", 0.6667, 0.1667, 0.1633], ["Si", 0.8333, 0.5, 0.1633], ["Si", 0.0, 0.8333, 0.1633], ["Si", 0.0, 0.3333, 0.1633], ["C", 1.0, 0.5, 0.1767], ["C", 0.1667, 0.8333, 0.1767], ["C", 0.0, 0.0, 0.1767], ["C", 0.1667, 0.3333, 0.1767], ["C", 0.3333, 0.6667, 0.1767], ["C", 0.3333, 0.1667, 0.1767], ["C", 0.5, 0.5, 0.1767], ["C", 0.6667, 0.8333, 0.1767], ["C", 0.5, 1.0, 0.1767], ["C", 0.6667, 0.3333, 0.1767], ["C", 0.8333, 0.6667, 0.1767], ["C", 0.8333, 0.1667, 0.1767], ["Si", 1.0, 0.5, 0.2177], ["Si", 0.1667, 0.8333, 0.2177], ["Si", 0.0, 0.0, 0.2177], ["Si", 0.1667, 0.3333, 0.2177], ["Si", 0.3333, 0.6667, 0.2177], ["Si", 0.3333, 0.1667, 0.2177], ["Si", 0.5, 0.5, 0.2177], ["Si", 0.6667, 0.8333, 0.2177], ["Si", 0.5, 1.0, 0.2177], ["Si", 0.6667, 0.3333, 0.2177], ["Si", 0.8333, 0.6667, 0.2177], ["Si", 0.8333, 0.1667, 0.2177], ["C", 0.1667, 0.6667, 0.2313], ["C", 0.3333, 0.0, 0.2313], ["C", 0.1667, 0.1667, 0.2313], ["C", 0.3333, 0.5, 0.2313], ["C", 0.5, 0.8333, 0.2313], ["C", 0.5, 0.3333, 0.2313], ["C", 0.6667, 0.6667, 0.2313], ["C", 0.8333, 0.0, 0.2313], ["C", 0.6667, 0.1667, 0.2313], ["C", 0.8333, 0.5, 0.2313], ["C", 0.0, 0.8333, 0.2313], ["C", 0.0, 0.3333, 0.2313], ["H", 0.1667, 0.6667, 0.2544], ["H", 0.3333, 0.0, 0.2544], ["H", 0.1667, 0.1667, 0.2544], ["H", 0.3333, 0.5, 0.2544], ["H", 0.5, 0.8333, 0.2544], ["H", 0.5, 0.3333, 0.2544], ["H", 0.6667, 0.6667, 0.2544], ["H", 0.8333, 0.0, 0.2544], ["H", 0.6667, 0.1667, 0.2544], ["H", 0.8333, 0.5, 0.2544], ["H", 0.0, 0.8333, 0.2544], ["H", 0.0, 0.3333, 0.2544], ["Pr", 0.0838, 0.3969, 0.9325], ["O", 0.5204, 0.5193, 0.9627], ["O", 0.6517, 0.4278, 0.8127], ["O", 0.3306, 0.6659, 0.6283], ["Pr", 0.4058, 0.5644, 0.7326], ["O", 0.8813, 0.8441, 0.9156], ["O", 0.6721, 0.8527, 0.9653], ["Pr", 0.1684, 0.4807, 0.6616], ["O", 0.7057, 0.2153, 0.8491], ["O", 0.0144, 0.2675, 0.6905], ["Pr", 0.1035, 0.7721, 0.8686], ["O", 0.4687, 0.0055, 0.6272], ["O", 0.5487, 0.742, 0.8474], ["Pr", 0.3264, 0.9654, 0.7956], ["Pr", 0.5423, 0.9514, 0.8569], ["O", 0.6747, 0.4708, 0.6856], ["O", 0.6098, 0.7969, 0.7426], ["Al", 0.1832, 0.7564, 0.7412], ["O", 0.5392, 0.512, 0.8984], ["O", 0.2167, 0.306, 0.904], ["O", 0.3486, 0.9237, 0.7422], ["Pr", 0.6333, 0.397, 0.8652], ["O", 0.5235, 0.2216, 0.9037], ["O", 0.3763, 0.3301, 0.8446], ["O", 0.9924, 0.5087, 0.9657], ["O", 0.7561, 0.5569, 0.749], ["O", 0.648, 0.3273, 0.6275], ["O", 0.4236, 0.6245, 0.6833], ["O", 0.4929, 0.0115, 0.9636], ["O", 0.6885, 0.0432, 0.6871], ["Pr", 0.7711, 0.2983, 0.6693], ["O", 0.8478, 0.4373, 0.9132], ["O", 0.7125, 0.2881, 0.7222], ["O", 0.2028, 0.6034, 0.7368], ["O", 0.0001, 0.5022, 0.6295], ["Al", 0.2938, 0.0129, 0.65], ["O", 0.9853, 0.505, 0.6876], ["O", 0.1968, 0.3231, 0.9654], ["O", 0.8356, 0.6758, 0.629], ["Pr", 0.9541, 0.3676, 0.8617], ["Pr", 0.6813, 0.1553, 0.927], ["Pr", 0.8575, 0.807, 0.7343], ["Pr", 0.4412, 0.3501, 0.7869], ["O", 0.1674, 0.8587, 0.6264], ["Pr", 0.8748, 0.6145, 0.7963], ["O", 0.553, 0.905, 0.9074], ["O", 0.3169, 0.6525, 0.9644], ["O", 0.5057, 0.1764, 0.7744], ["Al", 0.2044, 0.1699, 0.8388], ["O", 0.843, 0.8246, 0.6844], ["O", 0.0668, 0.7891, 0.7201], ["O", 0.6633, 0.8364, 0.6296], ["Pr", 0.6093, 0.0273, 0.7346], ["O", 0.4295, 0.5719, 0.7853], ["O", 0.2078, 0.5998, 0.9007], ["O", 0.0212, 0.9906, 0.9639], ["O", 0.1454, 0.3044, 0.6287], ["Pr", 0.7108, 0.2309, 0.7979], ["O", 0.854, 0.1964, 0.9634], ["Pr", 0.0202, 0.074, 0.893], ["O", 0.6794, 0.3506, 0.9637], ["Pr", 0.6219, 0.7898, 0.7967], ["Pr", 0.0165, 0.1153, 0.7804], ["O", 0.2312, 0.1283, 0.8025], ["O", 0.8565, 0.8343, 0.7876], ["O", 0.9047, 0.208, 0.9008], ["Pr", 0.4109, 0.3238, 0.9298], ["Al", 0.6478, 0.4162, 0.7232], ["O", 0.4654, 0.372, 0.7333], ["Pr", 0.3182, 0.814, 0.932], ["O", 0.3154, 0.8807, 0.8437], ["Al", 0.0104, 0.8433, 0.9429], ["Pr", 0.6408, 0.7375, 0.9244], ["Pr", 0.352, 0.5217, 0.8669], ["Pr", 0.0164, 0.7302, 0.6689], ["O", 0.3325, 0.163, 0.6241], ["O", 0.1323, 0.0065, 0.8587], ["O", 0.8563, 0.6664, 0.9621], ["Pr", 0.4843, 0.8604, 0.6624], ["O", 0.1337, 0.8612, 0.9143], ["O", 0.1532, 0.831, 0.9662], ["O", 0.8286, 0.1645, 0.6298], ["O", 0.062, 0.0386, 0.7388], ["O", 0.2897, 0.8841, 0.6768], ["Al", 0.8392, 0.496, 0.9476], ["Pr", 0.1884, 0.5442, 0.7921], ["O", 0.5573, 0.9663, 0.8037], ["O", 0.4388, 0.1794, 0.6723], ["Pr", 0.2607, 0.0612, 0.7129], ["O", 0.4869, 0.4588, 0.6285], ["O", 0.8169, 0.1356, 0.763], ["Pr", 0.9368, 0.0646, 0.6643], ["O", 0.8981, 0.5676, 0.8497], ["O", 0.1352, 0.7395, 0.7794], ["O", 0.1708, 0.5233, 0.8403], ["Al", 0.4845, 0.3, 0.6436], ["O", 0.1373, 0.0159, 0.6686], ["Pr", 0.6425, 0.6445, 0.6621], ["O", 0.053, 0.2004, 0.8421], ["O", 0.1572, 0.3494, 0.7634], ["O", 0.9359, 0.4319, 0.7863], ["Pr", 0.9724, 0.3716, 0.7328]]}, "definitions": "The barrier for holes is the channel's valence edge less the insulator's, and that for electrons is the insulator's conduction edge less the channel's. By our own rule, the glass's valence edge passes over one filled level for every 20 anions, which in oxides usually puts it 0.2 to 0.7 eV under the highest, and with nitrogen can put it further. Its conduction edge passes over up to as many empty levels that are spread over fewer than ten atoms.", "run_times": ["r²SCAN and HSE06 on the channel's crystal in our DFT code (8 atoms): 8 s on 16 vCPUs (Intel Xeon).", "melt, quench and vibrations of the glass with PET-MAD, 6 runs (100 atoms): 2,205 to 2,374 s each on 4 vCPUs (AMD EPYC).", "r²SCAN relaxation of the glass in our DFT code, 6 runs (100 atoms): 181 to 1,459 s each on 16 vCPUs (AMD EPYC, Intel Xeon).", "levels of the glass in our DFT code, once with HSE06 and twice with dielectric-dependent PBE0, 6 runs (100 atoms): 278 to 537 s each on 16 vCPUs (AMD EPYC, Intel Xeon).", "melt and quench of the insulator on the channel with PET-MAD, 10 runs (270 atoms): 1,106 to 2,101 s each on 16 vCPUs (AMD EPYC).", "r²SCAN relaxation of the stack in our DFT code, 10 runs (366 atoms): 326 to 868 s each on 16 vCPUs (Intel Xeon)."]}